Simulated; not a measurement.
{"formula": "La2PtSi2", "space_group": "C2/m", "property": "electric field gradients and quadrupole couplings", "method": {"name": "r²SCAN", "program": "dft", "known_error": "These runs use the DFT code's usual PAW data, as the ground state did."}, "notes": ["The gradients are for atoms at rest. Vzz is the tensor's principal value of largest size. A coupling is the size of eQVzz/h, for the isotope's tabulated quadrupole moment Q (Stone, IAEA, INDC(NDS)-0833, 2021). A site's number counts its element's sites in the structure's order.", "Spin–orbit coupling is left out, which can move the gradients at and beside Pt. In our tests it moved some heavy elements' by next to nothing, and Bi's in Bi₂Se₃ by over half.", "We haven't compared a gradient at Pt with measurement, so the known error doesn't cover it.", "The gradients are those of the magnetic state, whose order, uneven filling of the orbitals or slight distortion can give a site a gradient or an asymmetry that the structure's symmetry forbids. Where it makes a site's atoms differ, the largest is given. An NQR line leaves out the hyperfine field of that order, which would split it."], "caution": "Some of these results are doubtful; see the notes after them.", "structure": {"cell": {"a": 11.386, "b": 4.357, "c": 10.579, "beta": 117.52}, "sites": [["La", "4i", 0.0041, 0, 0.337], ["La", "4i", 0.1923, 0, 0.1053], ["Pt", "4i", 0.2824, 0, 0.6634], ["Si", "4i", 0.3164, 0, 0.4403], ["Si", "4i", 0.4973, 0, 0.1153]], "relaxed_in": "r²SCAN", "starting_structure": "a calculated one from the Alexandria database"}, "values": {"sites": {"La1": {"Vzz_1e21_V_per_m2": -10.6, "asymmetry": 0.96, "isotope": "139La", "quadrupole_coupling_size_MHz": 52.9, "highest_NQR_line_MHz": 10.2}, "La2": {"Vzz_1e21_V_per_m2": 6.31, "asymmetry": 0.21, "isotope": "139La", "quadrupole_coupling_size_MHz": 31.4, "highest_NQR_line_MHz": 6.71}, "Pt": {"Vzz_1e21_V_per_m2": 9.05, "asymmetry": 0.97}, "Si1": {"Vzz_1e21_V_per_m2": 4.16, "asymmetry": 0.29}, "Si2": {"Vzz_1e21_V_per_m2": 2.48, "asymmetry": 0.47}}}, "ground_state": {"method": "r²SCAN", "program": "dft", "energy_above_hull_meV_per_atom": 70, "magnetic_order": "ferromagnetic", "kind_of_order_is_decided_in_this_method": false}, "notes_on_the_results": {"notes": ["By Löwdin's projections in the DFT code, Pt's d orbitals hold 8.89 electrons, and dxy + dx²−y² − (dxz + dyz)/2 − dz² is −0.03, with z along the axis of Vzz. These counts move charge from anions to cations, so they compare only between sites with like neighbours, and to about 0.03 electron. A positive imbalance makes Vzz more positive, but uneven p orbitals, which aren't counted, often outweigh it.", "The gradient at Pt is what is left of large parts that cancel.", "At La1, La2, Si1 and Si2, a coarser mesh of k-points may change the gradient by up to a quarter, or by 0.04 × 10²¹ V/m² where it is small.", "Where the asymmetry is near 1, Vzz's sign and axis say little.", "The remaining notes are on the crystal's structure and ground state.", "Another structure of this formula, one from Alexandria in space group C2/m too but with its atoms arranged differently, lies 54 meV per atom below the crystal.", "The magnetic order is undecided, since the lowest states are too close to rank with confidence. DFT often gives a metal weak moments that the real one lacks, so this one's may not be real."]}, "run_times": {"this_property": ["r²SCAN single point with electric field gradients (10 atoms, 1,920 k-points, spin-polarised): 5.6 min on 16 vCPUs (Intel Xeon).", "r²SCAN single point with electric field gradients on a coarser k-mesh as a check (10 atoms, 960 k-points, spin-polarised): 3.6 min on 16 vCPUs (Intel Xeon).", "r²SCAN single point (10 atoms, 480 k-points, spin-polarised): 95 s on 16 vCPUs (AMD EPYC).", "Together these used 2.9 vCPU-hours."]}}